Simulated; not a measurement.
{"subject": "Diffusion of one W adatom on Ru(0001) with Mg in a quarter of its top layer", "series": ["Adatoms on Ru(0001) with Mg in a quarter of its top layer, in which the adatom changes", "W adatoms on Ru(0001), with a solute in a quarter of its top layer, in which the solute changes"], "substrate": "The cell has Mg₄Ru₆₀ and one adatom, in 10.76 × 10.76 Å at 60°, and is 21.9 Å high. It was cut from the hcp crystal (a = 2.691 Å in PBEsol, and r²SCAN+rVV10's c/a of 1.577), with close-packed rows along x, and its lowest 32 atoms are held. The added element's arrangement is a chosen model, p(2×2), and wasn't compared with others, such as mixed, clustered or misfitted ones. The clean slab was relaxed in each semilocal method, also from one random shake, which found nothing lower by over 0.02 eV. No other reconstruction was tried, whatever the real face does.", "method": {"PBEsol": "Plane-wave PAW in the DFT code, with a cutoff of 420 eV (the middle of a smooth one), 3 × 3 k-points centred on Γ, Gaussian smearing of 0.15 eV extrapolated to zero, and a dipole correction. Spin is collinear, with a free moment. Each site and saddle is converged to 0.03 eV/Å on DFT's own forces, and each saddle's DFT curvature along its path is negative or nearly zero, unless a doubt says otherwise. Forces had an SCF tolerance of 1e-6 eV an atom, which is looser than the default. Each energy had the default, and the program's search for lower electronic states. In a magnetic slab that search keeps the order of the slab's moments.", "r²SCAN+rVV10": "Converged in the same way at its own lattice constant (+0.2%), with a cutoff of 450 eV. Its points began at PBEsol's, and it had no search of its own for other sites or paths.", "RPBE": "Converged in the same way at its own lattice constant (+1.6%), with a cutoff of 420 eV. Its points began at PBEsol's, and it had no search of its own for other sites or paths.", "search": "The learned potential PET-MAD-S v1.6.0 and then PET-OMAD-S v1.0.0, corrected to this case's 41 PBEsol points, proposed the structures. From 16 unlike places it found 2 sites and traced 3 paths between sites, and 1 exchange with one surface atom, of which DFT followed the lowest if it came within about 0.6 eV of the hops. Every energy here is DFT's, but which sites a saddle joins, and the stability of each point in other directions, rest on that corrected potential.", "left_out": "The energies have no zero-point or thermal part, and no spin–orbit coupling. The cell is neutral, and the surface has no defects but those named."}, "known_errors": ["No measurement on a strained, capped, alloyed or partly covered metal was compared. Against 87 measured barriers on flat faces, mostly of metals, r²SCAN+rVV10's median error is 26% (0.08 eV), more often too high than too low, which misses our mark of 20%. Between cases that share an adatom or a substrate and differ by over 0.1 eV, it has the right order in 169 of 186 pairs, with a mean error of 47% of the mean difference. The measurements have errors too, and those of different laboratories sometimes differ severalfold. On the 67 that all three have, the median errors are 25% in r²SCAN+rVV10, 26% in PBEsol and 19% in RPBE.", "Against 26 measured adsorption energies of metal atoms, nearly all on metals, r²SCAN+rVV10's median error is 26% (0.53 eV; always guessing the measured median gives 15%), and it binds too strongly in 21. That misses our mark of 10%.", "A harder search from other starts, begun on another potential, was made for 24 random cases of this sort. It changed none of 31 barriers by over 0.03 eV, and 2 more had a value in only one of the searches. Rearranged structures are only met by chance, and it met one over 0.1 eV below the usual search's lowest in 1 of those cases. In one its lowest site was 1.6 eV (20%) higher.", "In 15 random cases on flat metals, two more layers with a finer k-mesh and more vacuum changed barriers by a mean of 0.01 eV (2% of their mean size) and at most 0.03 eV, and adsorption energies by a mean of 0.04 eV (1% or less of their mean size) and at most 0.14 eV. In 1 case the larger cell gave no barrier. In one more the two cells' lowest sites were unlike structures, 2.8 eV apart.", "In 11 random cases on flat metals, a wider cell changed barriers by a mean of 0.01 eV (3% of their mean size) and at most 0.07 eV, and adsorption energies by a mean of 0.04 eV (1% of their mean size) and at most 0.11 eV. In one more the two cells' lowest sites were unlike structures, 1.1 eV apart."], "meanings": "An adsorption energy is from the clean slab and the free atom, and is negative where the atom binds. A barrier for hopping is the highest saddle on the lowest route that was found from the adatom's lowest site to a copy of it, less that site's energy. A structure counts as rearranged, and not as a site, if an atom of the slab has left its place, or if the adatom lies over 2 Å below where it would touch the slab from above (by covalent radii). In an exchange the adatom takes a surface atom's place, and that atom becomes the adatom. Its barrier also counts from the lowest site.", "doubts": ["Some of these results are doubtful; see the notes after them."], "energies_eV": {"barrier for hopping, in the easiest direction": {"PBEsol": 2.604, "r²SCAN+rVV10": 2.595, "RPBE": 2.421}, "barrier for exchange with a surface atom": {"PBEsol": 2.948, "r²SCAN+rVV10": 2.885, "RPBE": 2.803}, "adsorption energy": {"PBEsol": -8.08, "r²SCAN+rVV10": -7.251, "RPBE": -6.735}, "energy after an exchange, from the adatom's lowest site": {"PBEsol": -1.526}}, "agreement_between_methods": ["The barrier for hopping spans 0.183 eV among these 3 methods, or 7% of their mean size.", "The adsorption energy spans 1.345 eV among these 3 methods, or 18% of their mean size.", "Of the easiest hop and exchange, the easiest hop is lower in PBEsol, r²SCAN+rVV10 and RPBE.", "They agree on the sign of each energy that more than one of them gives."], "rates_per_second": {"about": "At 25, 100, 250 and 400 °C, for crossing one copy of that saddle from the site that its barrier counts from, by transition-state theory with no tunnelling or recrossing. Every method takes PBEsol's prefactors, which treat the adatom alone, on a held slab, as a quantum harmonic oscillator. The prefactors haven't been checked against measurements, and an error of 0.1 eV in a barrier changes a rate 49-fold at 25 °C and 5.6-fold at 400 °C.", "hopping, in the easiest direction": {"prefactor": "3.4e12, 3.4e12, 3.4e12, 3.4e12 (from vibrations of 3.4, 3.4 and 5.7 THz at the site, and 3.4 and 5.6 THz across the saddle)", "PBEsol": "3.3e-32, 2.3e-23, 2.8e-13, 1.1e-7", "r²SCAN+rVV10": "4.7e-32, 3.0e-23, 3.4e-13, 1.3e-7", "RPBE": "4.1e-29, 6.8e-21, 1.6e-11, 2.5e-6", "fastest_over_slowest": "1.2e3, 3.0e2, 58, 23"}, "exchange with a surface atom": {"prefactor": "3.4e12, 3.4e12, 3.4e12, 3.4e12 (assumed to be that for hopping in the easiest direction, so these rates may be tenfold off or more)", "PBEsol": "5.0e-38, 5.2e-28, 1.3e-16, 2.9e-10", "r²SCAN+rVV10": "5.8e-37, 3.7e-27, 5.5e-16, 8.5e-10", "RPBE": "1.4e-35, 4.7e-26, 3.4e-15, 3.5e-9", "fastest_over_slowest": "2.8e2, 91, 25, 12"}}, "routes_in_PBEsol": {"barrier for hopping, in the easiest direction": "Routes of this height span the whole plane. On the corrected potential one of them has 2 moves, of 3.1 and 3.1 Å, and advances by (2.7, -4.7) Å.", "barrier for exchange with a surface atom": "On the corrected potential the Mg atom that is pushed out ends 5.3 Å from where the adatom was."}, "sites_and_saddles_in_PBEsol": {"lowest site": {"place": "an hcp hollow (above an atom of the second layer)", "nearest_neighbours_A": "3 Ru at 2.34", "height_over_the_clean_slab's_outermost_atom_A": 1.05, "most_displaced_atom_of_the_slab": "Ru, by 0.21 Å", "adatom's_Bader_charge_e": 0.2, "adatom's_Hirshfeld_moment_muB": 0.0, "change_in_the_work_function_eV": -0.44, "atoms_around_the_adatom_A": "W 0.00 0.00 0.00; Ru 1.48 -0.86 -1.60; Ru -1.48 -0.86 -1.60; Ru 0.00 1.71 -1.60; Mg -2.70 1.55 -1.02; Mg 2.70 1.55 -1.02; Mg 0.00 -3.12 -1.03; Ru 0.00 0.00 -3.72"}, "saddle of the hop": {"energy_over_the_lowest_site_eV": 2.604, "place": "0.4 Å from a bridge", "nearest_neighbours_A": "1 Ru at 2.19, 1 Ru at 2.46", "height_over_the_clean_slab's_outermost_atom_A": 1.09, "most_displaced_atom_of_the_slab": "Mg, by 0.60 Å", "adatom's_Bader_charge_e": 0.12, "adatom's_Hirshfeld_moment_muB": 0.0, "change_in_the_work_function_eV": -0.4, "adatom's_rough_share_of_the_motion_along_the_path": 0.74, "atoms_around_the_adatom_A": "W 0.00 0.00 0.00; Ru -0.47 -1.14 -1.82; Ru -1.41 1.39 -1.47; Mg 1.24 1.85 -1.37; Ru 2.18 -0.67 -1.54; Ru -3.11 -0.86 -1.70; Mg -1.70 -3.16 -0.68; Ru 0.97 -3.32 -1.68; Ru 1.04 -0.07 -3.77; Ru -1.69 -0.06 -3.79"}, "saddle of the exchange": {"energy_over_the_lowest_site_eV": 2.948, "nearest_neighbours_A": "2 Ru at 2.24", "height_over_the_clean_slab's_outermost_atom_A": 0.85, "most_displaced_atom_of_the_slab": "Mg, by 1.76 Å, with its neighbours 1 Ru at 2.62, 1 Ru at 2.63, 1 W at 2.83 Å", "adatom's_Bader_charge_e": 0.08, "adatom's_Hirshfeld_moment_muB": 0.0, "change_in_the_work_function_eV": -0.6, "adatom's_rough_share_of_the_motion_along_the_path": 0.73, "atoms_around_the_adatom_A": "W 0.00 0.00 0.00; Ru 1.51 0.82 -1.44; Ru -1.51 0.82 -1.44; Mg -0.01 -2.79 0.50; Ru 2.47 -1.65 -1.38; Ru -2.48 -1.65 -1.38; Ru 0.00 3.11 -1.44; Ru 1.33 -0.80 -3.53; Ru -1.34 -0.80 -3.53; Ru 0.00 1.55 -3.53"}, "end of the exchange": {"energy_over_the_lowest_site_eV": -1.526, "nearest_neighbours_A": "2 Ru at 2.59, 1 Ru at 2.62, 4 Ru at 2.65, 2 Ru at 2.69", "height_over_the_clean_slab's_outermost_atom_A": -0.58, "most_displaced_atom_of_the_slab": "Mg, by 3.32 Å, with its neighbours 2 Ru at 2.63, 1 Ru at 2.73 Å", "place": "in the place of the atom that it pushed out", "adatom's_Bader_charge_e": 0.71, "adatom's_Hirshfeld_moment_muB": 0.0, "change_in_the_work_function_eV": -0.58, "atoms_around_the_adatom_A": "W 0.00 0.00 0.00; Ru -0.04 -1.52 -2.10; Ru 1.29 0.79 -2.10; Ru -1.38 0.80 -2.08; Ru -1.39 -2.25 -0.01; Ru 1.26 2.33 -0.01; Ru 1.26 -2.33 -0.02; Ru 2.65 0.07 -0.02; Ru -2.69 0.01 -0.02; Ru -1.35 2.32 -0.02; Mg 2.56 -1.48 2.10; Ru 2.66 -1.54 -2.07; Ru -2.73 -1.53 -2.07; Ru -0.04 3.13 -2.07"}, "other site 1": {"energy_over_the_lowest_site_eV": 0.411, "place": "an fcc hollow (above no atom of the second layer)", "nearest_neighbours_A": "3 Ru at 2.34", "height_over_the_clean_slab's_outermost_atom_A": 1.08, "most_displaced_atom_of_the_slab": "Ru, by 0.31 Å", "adatom's_Bader_charge_e": 0.22, "adatom's_Hirshfeld_moment_muB": 0.0, "change_in_the_work_function_eV": -0.38, "atoms_around_the_adatom_A": "W 0.00 0.00 0.00; Ru 1.52 0.87 -1.55; Ru 0.00 -1.75 -1.55; Ru -1.52 0.87 -1.55; Mg 0.00 3.10 -1.02; Mg 2.69 -1.55 -1.02; Mg -2.69 -1.55 -1.02; Ru 0.00 1.55 -3.76; Ru -1.35 -0.78 -3.76; Ru 1.35 -0.78 -3.76"}}, "clean_surface": {"work_function_eV": {"PBEsol": 4.54, "r²SCAN+rVV10": 4.56, "RPBE": 4.31}, "largest_Hirshfeld_moment_of_an_atom_muB": {"PBEsol": 0.0, "r²SCAN+rVV10": 0.32, "RPBE": 0.0}}, "free_atom": {"moment_muB": {"PBEsol": 6.0, "r²SCAN+rVV10": 6.0, "RPBE": 6.0}, "note": "Each is that method's lowest state, while the real atom has 4 unpaired electrons (by ASE's table)."}, "notes_on_the_results": {"doubts": ["For the saddle of the exchange, the program warned in r²SCAN+rVV10 of cancelled moments.", "The clean slab is magnetic in r²SCAN+rVV10 (up to 0.32 μB on an atom), but not in PBEsol and RPBE. That magnetism may be an error of the functional, which its values then carry."]}, "run_times": ["r²SCAN+rVV10 relaxation of a bulk metal in the DFT code (2 atoms): 12 s on 8 vCPUs (AMD EPYC).", "r²SCAN+rVV10 relaxation of a clean slab (64 atoms): 2,083 s on 16 vCPUs (AMD EPYC).", "PBEsol relaxation of a bulk metal in the DFT code (2 atoms): 8 s on 8 vCPUs (AMD EPYC).", "PBEsol relaxation of a clean slab, 2 runs (64 atoms): 71 to 288 s each on 16 vCPUs (AMD EPYC).", "search for sites and paths on the learned potential PET-MAD-S v1.6.0 (65 atoms): 494 s on 8 vCPUs (AMD EPYC).", "PBEsol single points that steer the search in the DFT code, 9 runs (65 atoms): 114 to 404 s each on 16 vCPUs (AMD EPYC, Intel Xeon).", "search for sites and paths on the learned potential PET-OMAD-S v1.0.0, corrected to the DFT points so far, 5 runs (65 atoms): 147 to 332 s each on 8 vCPUs (AMD EPYC).", "PBEsol points that settle a minimum, and its search for lower states, in the DFT code, 3 runs (65 atoms): 310 to 1,026 s each on 16 vCPUs (AMD EPYC, Intel Xeon).", "PBEsol points that settle a saddle, and its search for lower states, in the DFT code, 4 runs (65 atoms): 342 to 1,417 s each on 16 vCPUs (AMD EPYC, Intel Xeon).", "PBEsol single point of a clean slab, with the search for lower states, in the DFT code (64 atoms): 282 s on 16 vCPUs (AMD EPYC).", "PBEsol states of a free atom in the DFT code (1 atoms): 13 s on 8 vCPUs (AMD EPYC).", "PBEsol single points for the adatom's vibrations in the DFT code, 2 runs (65 atoms): 205 to 207 s each on 16 vCPUs (AMD EPYC 9755).", "r²SCAN+rVV10 single point of a clean slab, with the search for lower states, in the DFT code (64 atoms): 1,184 s on 16 vCPUs (AMD EPYC).", "r²SCAN+rVV10 states of a free atom in the DFT code (1 atoms): 31 s on 8 vCPUs (AMD EPYC).", "r²SCAN+rVV10 points that settle a minimum, and its search for lower states, in the DFT code (65 atoms): 1,358 s on 16 vCPUs (Intel Xeon).", "r²SCAN+rVV10 points that settle a saddle, and its search for lower states, in the DFT code, 3 runs (65 atoms): 1,507 to 2,629 s each on 16 vCPUs (AMD EPYC, Intel Xeon).", "RPBE relaxation of a bulk metal in the DFT code (2 atoms): 8 s on 8 vCPUs (AMD EPYC).", "RPBE relaxation of a clean slab, 2 runs (64 atoms): 82 to 372 s each on 16 vCPUs (AMD EPYC, Intel Xeon).", "RPBE single point of a clean slab, with the search for lower states, in the DFT code (64 atoms): 280 s on 16 vCPUs (AMD EPYC).", "RPBE states of a free atom in the DFT code (1 atoms): 13 s on 8 vCPUs (AMD EPYC).", "RPBE points that settle a minimum, and its search for lower states, in the DFT code (65 atoms): 548 s on 16 vCPUs (AMD EPYC).", "RPBE points that settle a saddle, and its search for lower states, in the DFT code, 3 runs (65 atoms): 495 to 1,003 s each on 16 vCPUs (Intel Xeon)."]}